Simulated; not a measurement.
{"formula": "Cs2FeTe2", "space_group": "Ibam", "property": "electric field gradients and quadrupole couplings", "method": {"name": "r²SCAN+rVV10", "program": "dft", "known_error": "In our tests on 74 crystals, none a known magnet or with a U, 83 quadrupole couplings lay typically 10% from the measured ones, but small ones can be far off, and in four salts with nearly degenerate d orbitals Fe's Mössbauer splittings were mostly 1.6 to 3 times too large."}, "notes": ["The gradients are for atoms at rest. Vzz is the tensor's principal value of largest size. A coupling is the size of eQVzz/h, for the isotope's tabulated quadrupole moment Q (Stone, IAEA, INDC(NDS)-0833, 2021).", "Spin–orbit coupling is left out, which can move the gradients at and beside Te. In our tests it moved some heavy elements' by next to nothing, and Bi's in Bi₂Se₃ by over half.", "The gradients are those of the magnetic state, whose order, uneven filling of the orbitals or slight distortion can give a site a gradient or an asymmetry that the structure's symmetry forbids. Where it makes a site's atoms differ, the largest is given. An NQR line leaves out the hyperfine field of that order, which would split it.", "The remaining notes are on the crystal's structure and ground state.", "r²SCAN's large moments can open a gap in a chalcogenide or pnictide of Fe, Co or Ni that is really a metal, as FeSe is, though a real gap may also be over twice as wide.", "r²SCAN+rVV10 can choose the wrong magnetic order, or give one to a crystal that really has none.", "r²SCAN puts the magnetic metals Cr, Fe and Co too low in energy beside many of their compounds, so this crystal's energy above the hull may be too high."], "caution": "Some of these results are doubtful; see the notes after them.", "values": {"sites": {"Cs": {"Vzz_1e21_V_per_m2": -3.77, "asymmetry": 0.2, "Vzz_axis": "towards a neighbouring Te", "isotope": "133Cs", "quadrupole_coupling_size_MHz": 0.312, "highest_NQR_line_MHz": 0.067}, "Fe": {"Vzz_1e21_V_per_m2": -0.94, "asymmetry": 0.94}, "Te": {"Vzz_1e21_V_per_m2": -9.56, "asymmetry": 0.39}}}, "structure": {"cell": {"a": 7.88, "b": 15.179, "c": 6.908}, "sites": [["Cs", "8j", 0.1684, 0.3537, 0], ["Fe", "4a", 0, 0, 0.25], ["Te", "8j", 0.1777, 0.0977, 0]], "relaxed_in": "r²SCAN+rVV10", "starting_structure": "a calculated one from the Open Quantum Materials Database"}, "ground_state": {"method": "r²SCAN+rVV10", "program": "dft", "energy_above_hull_meV_per_atom": 40, "magnetic_order": "antiferromagnetic", "kind_of_order_is_decided_in_this_method": false}, "notes_on_the_results": {"notes": ["Where the asymmetry is near 1, Vzz's sign and axis say little.", "The remaining notes are on the crystal's structure and ground state.", "The magnetic order is undecided, since the lowest states are too close to rank with confidence."]}, "run_times": {"this_property": ["r²SCAN+rVV10 single point with electric field gradients (20 atoms, 48 k-points, spin-polarised): 92 s on 16 vCPUs (Intel Xeon)."]}}